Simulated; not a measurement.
{"property": "adsorption energy", "adsorbate": "Mo(CO)6", "adsorbate_name": "hexacarbonylmolybdenum", "adsorbate_formula": "C6MoO6", "surface": "a free monolayer of WSe₂", "series": ["Adsorption of compounds of Mo on a free monolayer of WSe₂, changing the ligands", "Adsorption of Mo(CO)6 on layered materials, changing the material"], "definition": "The energy of the slab with one adsorbate, less those of the relaxed clean slab and the free adsorbate, so that a negative one means binding. It has no zero-point, thermal or spin–orbit term.", "method": "Plane-wave PAW DFT, with a dipole correction and Gaussian smearing of 0.01 eV, extrapolated to none. r²SCAN+rVV10 relaxed the slabs at a cutoff of 570 eV with a shifted 2×2 mesh. rev-vdW-DF2, RPBE-D3, HSE06-D3 and ωB97M-V are self-consistent single points on those structures, at 510 eV (570 for ωB97M-V). D3 is the dftd3 library's, with zero damping for RPBE and Becke–Johnson damping for HSE06. The free adsorbate is in a box, at Γ, relaxed from a conformer that the learned potential OrbMol chose. The DFT code's cutoffs are the middle of a smooth edge, and its single points have its search for lower electronic states. The slab's runs have no spin, and that with the adsorbate was tested for a magnetic state.", "slab": "The sheet has the bulk crystal's lattice, and one atom is held so that it can't drift. Its cell has 32 Se and 16 W, and one adsorbate on one side, which is 0.66 per nm².", "search": "The learned potential PET-MAD with D3 and another learned potential proposed poses from 240 starts and 56 further moves. DFT took a few steps in 10 trials, and went on to relax 4. The search was for the whole molecule, and didn't look for its reactions, whose products may lie much lower. Starts were put in contact, so a barrier may lie between the gas and a structure here.", "known_errors": "Against 9 measured energies of hydrocarbons, N₂ and CO on graphite or graphene, r²SCAN+rVV10 passed our check. It missed them by 0.01 eV on average (3% of their mean), and changes between like cases by 0.02 eV (7%). The other methods' errors in the energies were 6% in rev-vdW-DF2 and 6% in RPBE-D3. None of those adsorbates had Mo, so this case counts as unchecked. In 76 adsorptions of molecules on silicon and, less often, its oxide and nitride, mostly weak ones, the mean differences from our values corrected to CCSD(T) were 8% (0.05 eV) for r²SCAN+rVV10, 10% for rev-vdW-DF2, 12% for ωB97M-V, 15% for RPBE-D3 and 17% for HSE06-D3. In 70 random cases, two searches that were at least as thorough as this one differed by over 0.05 eV in five (by up to 1.2 eV, or about 50%), and in a sixth only one of them found a minimum with the molecule whole. So a lower structure is missed in a few per cent or more. In 25 cases, 1.3 to 2 times the area moved the energy by 0.02 eV on average (1%), and 0.19 at most. In 27 cases on nine crystalline faces, a slab half as thick again moved it by 0.01 eV on average (1%) and 0.08 at most, but on rutile TiO₂(110) the thickness moved it by up to 0.3 eV (12%).", "adsorption_energy_eV": {"r²SCAN+rVV10": -0.37, "rev-vdW-DF2": -0.32, "RPBE-D3": -0.45, "HSE06-D3": -0.63, "ωB97M-V": -0.44}, "agreement": "The 5 functionals agree on the sign. They span 0.31 eV, or 84% of r²SCAN+rVV10's value.", "in_r²SCAN+rVV10": {"geometry": {"about": "A bond here is a distance within 0.4 Å of the sum of two covalent radii, or 0.3 Å with H.", "binding": "No atom of it is within bonding distance of the surface, and it has no ordinary hydrogen bond.", "pair_that_comes_nearest_to_a_bond_ang": {"adsorbate O to surface Se": 3.47}, "height_of_its_lowest_O_over_the_outermost_Se_ang": 3.06, "largest_move_in_the_slab_but_for_H_ang": {"Se": 0.01}, "shortest_distance_to_its_periodic_images_ang": 8.57}, "parts_of_the_energy_eV": {"straining_the_slab": 0.0, "straining_the_adsorbate": 0.0, "joining_the_two_in_those_shapes": -0.37}, "rVV10's_term_within_the_whole_eV": -0.32, "bader_charges_e": {"net_on_the_adsorbate's_atoms": -0.04}, "dipole_of_the_free_adsorbate_debye": 0.0, "shift_of_the_vacuum_level_on_adsorption_eV": -0.03, "structure": {"about": "In Å, from the slab's nearest atom, with z along the outward normal.", "cell_ang": [[13.2, 0.0, 0.0], [-6.6, 11.431, 0.0], [0.0, 0.0, 24.0]], "adsorbate": ["Mo -3.26 -0.02 4.83", "C -3.26 -1.72 3.67", "O -3.27 -2.69 3.06", "C -1.81 -0.86 6.01", "O -1.00 -1.33 6.68", "C -4.70 -0.86 6.02", "O -5.50 -1.33 6.69", "C -1.79 0.83 3.67", "O -0.96 1.32 3.06", "C -4.73 0.83 3.67", "O -5.57 1.31 3.06", "C -3.26 1.65 6.02", "O -3.25 2.57 6.69"], "nearest_atoms_of_the_slab": ["Se 0.00 0.00 0.00", "Se -1.65 -2.85 0.00", "Se -6.60 0.00 0.00", "Se -4.95 2.87 0.00", "Se -4.96 -2.85 0.00", "Se -1.65 2.87 0.00", "Se -3.30 0.00 0.01", "Se -3.30 -5.71 0.00", "Se 1.65 2.86 0.00", "Se -8.25 2.86 0.00"]}}, "orbital_levels_from_the_vacuum_eV": {"about": "A thin slab's edges differ from a thick crystal's, and may be those of either face. An empty level within 1.2 eV of the vacuum is left out.", "r²SCAN+rVV10": {"clean_slab_over_the_whole_zone": {"highest_filled": -5.35, "lowest_empty": -3.65}, "free_adsorbate": {"highest_filled": -6.56, "lowest_empty": -2.65}, "clean_slab_on_the_mesh": {"highest_filled": -5.4, "lowest_empty": -3.58}, "with_the_adsorbate_on_the_mesh": {"highest_filled": -5.38, "lowest_empty": -3.55, "shares_of_those_on_the_adsorbate": [0.0, 0.0]}}, "HSE06": {"clean_slab_over_the_whole_zone": {"highest_filled": -5.48, "lowest_empty": -3.44}, "free_adsorbate": {"highest_filled": -6.91, "lowest_empty": -2.27}, "clean_slab_on_the_mesh": {"highest_filled": -5.54, "lowest_empty": -3.36}, "with_the_adsorbate_on_the_mesh": {"highest_filled": -5.52, "lowest_empty": -3.34, "shares_of_those_on_the_adsorbate": [0.0, 0.0]}}}, "runs_below": "They are those on the slab with its adsorbate, and any that ran out of memory. The references' had like inputs, and are left out with their warnings. The first steps were stopped after six on purpose, which the DFT code can call a failure.", "run_times": ["relaxations with a learned potential, and not DFT (61 atoms): 29 s on one shared H100.", "search for poses with the learned potential PET-MAD-S 1.6.0 and D3 (61 atoms): 622 s on 16 vCPUs (AMD EPYC).", "r²SCAN+rVV10 first steps from several poses in the DFT code, 3 runs (61 atoms): 493 to 896 s each on 8 vCPUs (AMD EPYC).", "r²SCAN+rVV10 relaxation, 4 runs (61 atoms): 99 to 201 s each on 8 vCPUs (AMD EPYC, Intel Xeon).", "r²SCAN+rVV10 single point, 2 runs (61 atoms): 512 to 572 s each on 16 vCPUs (AMD EPYC).", "rev-vdW-DF2 and RPBE single points (61 atoms): 111 s on 8 vCPUs (AMD EPYC).", "run in the DFT code that needed more memory, 2 runs: 456 to 987 s each on 8 vCPUs (AMD EPYC).", "HSE06 single point (61 atoms): 704 s on 16 vCPUs (AMD EPYC).", "ωB97M-V single point (61 atoms): 4,385 s on 16 vCPUs (Intel Xeon)."]}